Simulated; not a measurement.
{"formula": "RbH2PO4", "space_group": "I-42d", "property": "relaxed structure and ground state", "method": {"name": "LDA", "program": "dft", "in_general": "The crystal is relaxed with density functional theory in a plane-wave PAW code, using LDA, the local density approximation, with spin. DFT starts from a learned potential's guess (PET-MAD or PET-OMat) where that lies near the starting structure, and from the starting structure too where the guess goes far. A few collinear magnetic orders are tried wherever a moment survives, and the relaxation keeps the starting symmetry unless such an order lowers it. All this is at 0 K, for perfectly ordered crystals, without zero-point energy, spin–orbit coupling, a Hubbard U or long-range dispersion forces.", "caveats": ["Its PAW files were made for PBE, and in tests two programs' LDA formation energies typically differed by 0.01 eV per atom, and by 0.02 in oxides.", "In the real crystal, the H of each of the shortest hydrogen bonds lies in one of two places at random. Here it lies midway between them."]}, "structure": {"cell": {"a": 7.439, "c": 7.048}, "sites": [["Rb", "4a", 0, 0, 0], ["H", "8d", 0.3569, 0.25, 0.125], ["P", "4b", 0, 0, 0.5], ["O", "16e", 0.0888, 0.6454, 0.8743]], "relaxed_in": "LDA", "starting_structure": "a calculated one from the Materials Project", "before_relaxation": {"space_group": "I-42d", "cell": {"a": 7.63, "c": 7.481}, "sites": [["Rb", "4a", 0, 0, 0], ["H", "8d", 0.3651, 0.25, 0.125], ["P", "4b", 0, 0, 0.5], ["O", "16e", 0.0918, 0.6406, 0.8681]]}}, "values": {"volume_Å3_per_atom": 12.19, "density_g_per_cm3": 3.11, "formation_energy_eV_per_atom": -2.148, "band_gap_eV": 5.64, "least_direct_gap_eV": 5.71, "magnetic_order": "none"}, "notes_on_the_results": {"notes": ["Relaxed RbH₂PO₄: space group I-42d, 16 atoms in the primitive cell, 12.19 Å³ per atom, 3.11 g/cm³", "Neighbours: Rb has 8 O (4 at 2.86 and 4 at 2.94 Å). H has 2 O at 1.20 Å (178° apart). P has 4 O at 1.54 Å. O has 1 H at 1.20 Å, 1 P at 1.54 Å and 2 Rb at 2.86 and 2.94 Å.", "Formation energy: −2.148 eV per atom, from bcc Rb (space group Im-3m), H₂ molecules, black P (space group Cmce; measured enthalpies start from red P or else from white P, which lies higher) and O₂ molecules.", "Magnetism: no moments survive from a start with parallel spins.", "Band gap (LDA): 5.64 eV, indirect, from a point near k = (0.34, 0.33, 0) to Γ. The least direct gap is 5.71 eV, at Γ. Here k is in the reciprocal axes of the conventional cell."]}, "run_times": {"this_calculation": ["The learned potential PET-MAD, first guess at the structure, which DFT may not use (16 atoms): 11 s on 4 vCPUs (AMD EPYC).", "LDA single point, 2 runs (16 atoms): 7 s (192 k-points) and 10 s (45 k-points, spin-polarised) on 4 vCPUs (Intel Xeon).", "LDA relaxation (16 atoms, 45 k-points, 8 steps): 29 s on 4 vCPUs (Intel Xeon).", "LDA single point with band energies, 3 runs (16 atoms, 45 k-points): from 5 s (bands at 10 k-points) to 12 s (bands at 36 k-points) on 4 vCPUs, summing to 25 s.", "Together these used 5.5 vCPU-minutes."]}}